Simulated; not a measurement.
{"formula": "Ba2Sr6IrPt", "space_group": "Fm-3m", "property": "plasma frequency and Fermi velocity", "method": {"name": "r²SCAN", "program": "The DFT code and BoltzTraP2 26.3.1", "known_error": "In our tests on 28 metals, its plasma frequencies missed the measured ones by 13% in the median and were mostly too high, most of all in the magnets Fe and FeSn, at 1.7 and 2.6 times the measured."}, "notes": ["BoltzTraP2 interpolated the bands from 328 irreducible k-points. The sums over the Fermi surface are at 300 K, without spin–orbit coupling. The plasma frequency is Drude's, unscreened. All electrons are taken to have one mean free path λ, which isn't calculated. Correlations that make electrons heavier are left out."], "values": {"plasma_frequency_eV": 2.58, "rms_fermi_velocity_1e5_m_per_s": 3.71, "resistivity_times_mean_free_path_1e-16_ohm_m2": 28.9}, "structure": {"cell": {"a": 12.111}, "sites": [["Ba", "8c", 0.25, 0.25, 0.25], ["Sr", "24e", 0.2471, 0, 0], ["Ir", "4a", 0, 0, 0], ["Pt", "4b", 0.5, 0.5, 0.5]], "relaxed_in": "r²SCAN", "starting_structure": "a calculated one from the Alexandria database"}, "ground_state": {"method": "r²SCAN", "program": "dft", "energy_above_hull_meV_per_atom": 71, "magnetic_order": "none"}, "notes_on_the_results": {"notes": ["On their own k-mesh, these sums have 0.82 states per eV and atom at the Fermi level."]}, "run_times": {"this_property": ["r²SCAN single point with band energies, 2 runs (10 atoms, 5×5×5 k-mesh): 9 s (bands at 16 k-points) and 11 s (bands at 29 k-points) on 4 vCPUs (AMD EPYC).", "r²SCAN single point with band energies, 7 runs (10 atoms, 5×5×5 k-mesh): from 11 s (bands at 56 k-points) to 36 s (bands at 320 k-points) on 16 vCPUs, summing to 2.6 min.", "BoltzTraP2, band interpolation and Boltzmann transport, 5 runs (10 atoms, 6 bands): from 2 s (29 irreducible k-points) to 4 s (328 irreducible k-points) on 4 vCPUs (AMD EPYC), summing to 15 s.", "Together these used 44 vCPU-minutes."]}}